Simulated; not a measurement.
{"material": "amorphous SiO₂/largely crystalline HfO₂ with an oxide layer of 50% Mg and 50% U", "family": "dipole layers between amorphous silica and largely crystalline hafnia", "design": {"dopant": "U", "codopant": "Mg", "share": 50}, "added_cations_1e14_per_cm2": {"Mg": 3.63, "U": 3.63}, "method": "Learned potentials made this structure. NEP89 quenched the two films, and PET-MAD relaxed them, and then, with every mass set to 25 u, melted the middle of the stack at 5000 K, held it at 3200 K for 4.5 ps, cooled it to 1400 K in 9 ps and then to 100 K, and relaxed it. r²SCAN at 500 eV (PAW, Γ point, dipole correction) then relaxed it for up to 12 steps, towards 0.12 eV/Å. Atoms tagged 0 stayed where the potentials put them, and those tagged 2 moved as one body. The undoped stacks' and crystalline oxides' values were calculated beforehand in the DFT code, with the same PAW files. A threshold shift is the vacuum step of a blank, which is the same stack with a layer of HfO₂, less this stack's.", "check_against_measurements": "This method missed its check: for six elements, differences between mean shifts were 0.32 V off, where 0.25 was allowed and predicting no change gives 0.44. That supports a large change's direction, and not its size. The other quantities are unchecked. No measured shift was compared for U.", "limits": "There is no silicon channel, gate metal or fixed charge, and the layer was put at the interface by hand. The potentials have no explicit long-range electrostatics. PET-MAD's energies favour large dipoles more than r²SCAN's do, so it probably exaggerates differences between layers. The slab's free faces can set its gap. The melt's height is fixed by an assumed volume for each oxide, which the added thickness mostly repeats.", "note": "This is one small glass. Its step scatters from glass to glass by 0.6 to 1.2 V, depending on the layer, so only the mean of many is a prediction. A state's shares are as the DFT code divides it among the atoms, and another division would give other shares.", "zero_of_the_shifts": "The blank only adds HfO₂ to HfO₂, which should shift nothing, yet its vacuum step lies 0.26 ± 0.05 V from that of the stack with no layer, for an unknown cause. So the zero of these shifts is unsure by about that much, and those from the blank were mostly more negative than the measured ones.", "threshold_shift_of_all_cells_V": {"mean": -0.366, "standard_error": 0.068, "cells": 126, "mean_from_the_stack_with_no_layer": -0.092}, "r2SCAN": {"vacuum_step_hafnia_less_silica_eV": -0.377, "slab_gap_eV": 0.941, "highest_filled_state_shares": {"Si": 0.0, "O": 0.96, "Hf": 0.04, "Mg": 0.0, "U": 0.0}, "lowest_empty_state_shares": {"Si": 0.0, "O": 0.13, "Hf": 0.01, "Mg": 0.0, "U": 0.87}, "threshold_shift_V": -1.131, "largest_force_left_eV_per_angstrom": 0.435, "dopants": {"Mg": {"effective_coordination_number": 4.38, "oxygen_bond_angstrom": 2.004, "share_of_its_oxygens_on_Si": 0.81, "share_of_its_oxygens_on_Hf": 0.19}, "U": {"effective_coordination_number": 4.16, "oxygen_bond_angstrom": 2.005, "share_of_its_oxygens_on_Si": 0.28, "share_of_its_oxygens_on_Hf": 0.44}}, "Si_O_Si_bridges": 40, "oxygens_on_one_Si": 16, "O_O_bonds": 0}, "structure_from_the_learned_potentials": {"cell_angstrom": [10.5, 10.5, 29.0], "elements": "Si O O O O O O Si O Si O O Si O Si Si O O O O O O O Si O Si Si Si O Si O O Si O Si O O O Si Si O O O O O O Si Si O O O O O O Si Si O O O O O Si Si O O O O Si O Si O Si O Hf Hf O Hf Hf Hf O O Hf Hf O O Hf Hf O Hf O O O O O O O Hf O Hf Hf O O O Hf O O O O O O Hf O O Hf O O O Hf O O O Hf O O O Hf O Hf O O O O O O O Hf Hf O Hf Hf O O O O O O O O O O O O Mg O Mg O O O O U Mg U U O Mg O U O", "tags": "000101010101000101100110101010011100000101101001111000110010110010111110122221212221221211212122211112212211221111111222222112211121212112212111111111111111111111111111", "positions_angstrom": [[4.192, 7.309, 6.123], [10.113, 2.678, 6.799], [5.676, 0.878, 5.001], [3.786, 4.88, 12.077], [7.445, 2.252, 6.506], [4.367, 7.299, 12.188], [2.158, 2.069, 6.277], [4.255, 8.752, 12.884], [2.629, 6.923, 5.895], [1.463, 8.566, 13.337], [1.363, 6.406, 8.223], [2.214, 6.626, 10.684], [7.486, 5.762, 8.457], [6.693, 7.176, 8.344], [5.198, 10.013, 5.82], [8.328, 0.319, 9.596], [8.448, 8.192, 6.256], [7.883, 5.252, 9.923], [7.991, 8.586, 11.356], [10.499, 6.681, 5.856], [5.989, 3.708, 5.133], [3.923, 2.958, 9.976], [10.384, 7.82, 10.155], [3.377, 1.341, 7.073], [3.594, 0.414, 17.849], [1.363, 6.176, 6.595], [1.808, 2.622, 12.516], [5.959, 2.256, 5.883], [5.544, 9.591, 12.318], [1.162, 3.162, 6.959], [6.44, 9.789, 6.841], [9.059, 5.208, 12.418], [0.868, 6.519, 9.779], [9.61, 10.436, 10.608], [8.837, 1.728, 7.103], [5.156, 6.067, 5.763], [8.263, 9.516, 8.659], [6.666, 4.734, 7.503], [5.213, 7.354, 8.961], [10.277, 4.295, 16.404], [4.788, 8.552, 5.217], [5.742, 2.242, 13.315], [4.648, 6.138, 9.841], [4.737, 2.256, 6.983], [6.99, 0.324, 10.496], [1.644, 3.34, 8.514], [6.424, 5.077, 5.909], [6.51, 9.336, 11.046], [5.605, 9.078, 17.414], [3.343, 2.167, 12.769], [0.741, 1.539, 13.141], [8.926, 6.031, 7.774], [8.643, 1.626, 8.711], [3.774, 10.405, 6.489], [4.341, 2.209, 14.113], [9.119, 4.684, 10.862], [4.245, 7.67, 7.72], [7.83, 5.786, 5.408], [5.539, 8.621, 9.955], [1.404, 4.589, 6.272], [9.836, 6.858, 19.57], [9.623, 8.82, 11.192], [8.938, 6.659, 6.263], [8.978, 0.225, 6.491], [0.031, 8.908, 12.542], [2.813, 1.052, 8.57], [0.015, 5.214, 10.199], [2.539, 2.405, 9.527], [1.528, 2.238, 10.888], [3.716, 6.192, 11.193], [2.72, 9.215, 12.499], [8.029, 9.513, 7.049], [9.246, 6.587, 14.678], [9.506, 1.49, 23.573], [4.258, 9.323, 22.472], [0.76, 7.884, 23.996], [6.007, 1.488, 23.573], [2.017, 6.577, 16.687], [9.506, 6.739, 23.572], [8.366, 8.459, 17.783], [2.508, 8.207, 22.179], [7.756, 9.326, 22.475], [2.508, 6.736, 23.569], [6.649, 4.83, 14.489], [0.754, 5.444, 23.938], [0.757, 4.073, 22.47], [9.588, 4.95, 19.541], [7.752, 5.446, 23.945], [8.358, 0.881, 20.219], [1.007, 9.264, 20.347], [7.758, 2.638, 23.999], [9.21, 5.117, 17.347], [6.008, 2.959, 22.183], [6.757, 0.911, 18.965], [7.758, 7.888, 23.999], [4.256, 7.884, 23.998], [7.756, 4.076, 22.473], [3.697, 3.802, 17.575], [5.987, 9.106, 19.306], [2.504, 10.486, 19.726], [7.726, 9.435, 20.378], [2.507, 2.956, 22.178], [4.255, 2.635, 23.997], [5.163, 7.708, 16.065], [7.752, 0.197, 23.947], [9.495, 0.237, 21.988], [1.818, 1.863, 19.366], [3.914, 0.957, 15.039], [0.76, 2.635, 23.997], [2.503, 0.232, 21.987], [2.532, 3.981, 19.123], [3.138, 8.277, 16.885], [4.206, 4.288, 20.28], [0.205, 1.532, 18.056], [1.572, 6.989, 13.665], [8.578, 1.575, 13.354], [6.143, 6.142, 16.788], [0.758, 9.323, 22.471], [9.506, 8.211, 22.184], [6.002, 0.236, 21.987], [0.754, 0.194, 23.94], [4.257, 4.074, 22.47], [2.504, 5.482, 21.986], [6.345, 2.681, 16.044], [4.021, 3.63, 14.787], [6.007, 6.736, 23.572], [6.001, 5.485, 21.986], [5.952, 5.247, 19.834], [9.015, 2.535, 19.138], [4.327, 8.716, 14.485], [4.258, 0.193, 23.943], [1.288, 10.048, 18.015], [6.008, 8.209, 22.184], [6.317, 3.993, 18.275], [9.495, 5.486, 21.986], [5.192, 4.378, 16.385], [7.301, 2.354, 17.7], [9.507, 2.96, 22.184], [2.507, 1.487, 23.57], [10.288, 8.589, 18.806], [4.257, 5.442, 23.942], [0.597, 3.491, 17.582], [7.774, 4.549, 20.365], [0.731, 4.191, 20.307], [0.261, 7.696, 17.011], [6.979, 8.096, 15.192], [0.883, 5.224, 15.639], [8.979, 1.519, 16.779], [6.58, 4.06, 11.77], [9.04, 3.095, 11.075], [9.358, 9.818, 15.18], [5.904, 7.146, 19.491], [0.157, 5.508, 13.646], [1.033, 1.268, 16.144], [10.087, 1.615, 11.535], [9.609, 0.066, 19.024], [9.619, 3.45, 15.128], [4.244, 9.559, 20.233], [1.453, 4.072, 13.079], [7.528, 3.642, 13.332], [3.035, 5.148, 13.91], [8.616, 7.518, 16.137], [2.744, 10.242, 16.261], [1.54, 9.457, 14.754], [4.8, 3.247, 11.59], [2.086, 5.816, 18.433], [9.837, 1.126, 14.851], [3.75, 6.047, 15.662]]}, "structure_after_r2SCAN": {"cell_angstrom": [10.5, 10.5, 29.0], "elements": "Si O O O O O O Si O Si O O Si O Si Si O O O O O O O Si O Si Si Si O Si O O Si O Si O O O Si Si O O O O O O Si Si O O O O O O Si Si O O O O O Si Si O O O O Si O Si O Si O Hf Hf O Hf Hf Hf O O Hf Hf O O Hf Hf O Hf O O O O O O O Hf O Hf Hf O O O Hf O O O O O O Hf O O Hf O O O Hf O O O Hf O O O Hf O Hf O O O O O O O Hf Hf O Hf Hf O O O O O O O O O O O O Mg O Mg O O O O U Mg U U O Mg O U O", "tags": "000101010101000101100110101010011100000101101001111000110010110010111110122221212221221211212122211112212211221111111222222112211121212112212111111111111111111111111111", "positions_angstrom": [[4.192, 7.309, 6.123], [10.113, 2.678, 6.799], [5.676, 0.878, 5.001], [3.743, 4.829, 11.982], [7.445, 2.252, 6.506], [4.314, 7.237, 12.203], [2.158, 2.069, 6.277], [4.215, 8.689, 12.901], [2.629, 6.923, 5.895], [1.423, 8.563, 13.258], [1.363, 6.406, 8.223], [2.165, 6.613, 10.678], [7.486, 5.762, 8.457], [6.693, 7.176, 8.344], [5.198, 10.013, 5.82], [8.282, 0.323, 9.586], [8.448, 8.192, 6.256], [7.818, 5.247, 9.937], [7.966, 8.582, 11.343], [10.499, 6.681, 5.856], [5.989, 3.708, 5.133], [3.954, 2.948, 9.93], [10.349, 7.82, 10.108], [3.377, 1.341, 7.073], [3.532, 0.475, 17.684], [1.363, 6.176, 6.595], [1.82, 2.607, 12.45], [5.959, 2.256, 5.883], [5.528, 9.518, 12.364], [1.162, 3.162, 6.959], [6.44, 9.789, 6.841], [8.998, 5.14, 12.44], [0.823, 6.502, 9.763], [9.574, 10.444, 10.583], [8.837, 1.728, 7.103], [5.156, 6.067, 5.763], [8.263, 9.516, 8.659], [6.666, 4.734, 7.503], [5.213, 7.354, 8.961], [9.979, 4.368, 16.265], [4.788, 8.552, 5.217], [5.744, 2.193, 13.141], [4.628, 6.135, 9.821], [4.737, 2.256, 6.983], [6.944, 0.309, 10.489], [1.644, 3.34, 8.514], [6.424, 5.077, 5.909], [6.476, 9.324, 11.061], [5.378, 9.034, 17.266], [3.331, 2.089, 12.68], [0.724, 1.534, 13.05], [8.926, 6.031, 7.774], [8.643, 1.626, 8.711], [3.774, 10.405, 6.489], [4.376, 2.125, 13.996], [9.039, 4.663, 10.875], [4.245, 7.67, 7.72], [7.83, 5.786, 5.408], [5.51, 8.616, 9.966], [1.404, 4.589, 6.272], [9.764, 6.934, 19.39], [9.587, 8.826, 11.13], [8.938, 6.659, 6.263], [8.978, 0.225, 6.491], [0.008, 8.942, 12.468], [2.813, 1.052, 8.57], [-0.057, 5.22, 10.223], [2.56, 2.409, 9.502], [1.521, 2.25, 10.832], [3.674, 6.173, 11.149], [2.71, 9.205, 12.462], [8.029, 9.513, 7.049], [9.253, 6.792, 14.396], [9.374, 1.506, 23.335], [4.126, 9.34, 22.234], [0.627, 7.901, 23.758], [5.875, 1.504, 23.335], [1.846, 6.496, 16.516], [9.374, 6.756, 23.334], [8.286, 8.5, 17.554], [2.376, 8.223, 21.941], [7.624, 9.342, 22.237], [2.375, 6.752, 23.331], [6.622, 4.787, 14.701], [0.622, 5.46, 23.7], [0.625, 4.089, 22.232], [9.434, 5.047, 19.398], [7.62, 5.462, 23.707], [8.241, 0.921, 20.028], [0.908, 9.278, 20.13], [7.626, 2.655, 23.761], [9.0, 5.316, 17.178], [5.875, 2.975, 21.946], [6.654, 0.777, 18.706], [7.626, 7.904, 23.761], [4.124, 7.901, 23.76], [7.624, 4.092, 22.235], [3.376, 3.502, 17.428], [5.893, 9.166, 19.168], [2.385, 10.519, 19.577], [7.68, 9.471, 20.155], [2.375, 2.972, 21.94], [4.123, 2.652, 23.759], [4.972, 7.495, 16.137], [7.62, 0.213, 23.71], [9.363, 0.253, 21.75], [1.671, 1.882, 19.173], [3.926, 0.851, 14.9], [0.627, 2.651, 23.759], [2.37, 0.248, 21.749], [2.386, 3.969, 19.073], [2.939, 8.21, 16.798], [4.117, 4.336, 20.026], [0.094, 1.562, 17.839], [1.54, 6.996, 13.601], [8.617, 1.439, 13.328], [5.379, 5.894, 17.372], [0.626, 9.339, 22.233], [9.374, 8.227, 21.946], [5.87, 0.252, 21.749], [0.622, 0.21, 23.702], [4.125, 4.09, 22.232], [2.372, 5.498, 21.748], [6.097, 2.457, 15.78], [3.954, 3.537, 14.638], [5.875, 6.753, 23.334], [5.869, 5.501, 21.748], [5.826, 5.306, 19.414], [8.806, 2.497, 18.807], [4.191, 8.625, 14.516], [4.125, 0.21, 23.705], [1.225, 10.077, 17.794], [5.876, 8.226, 21.946], [6.182, 3.674, 18.069], [9.363, 5.502, 21.748], [4.902, 4.124, 16.408], [7.188, 2.135, 17.386], [9.375, 2.977, 21.946], [2.375, 1.503, 23.332], [10.181, 8.655, 18.637], [4.125, 5.459, 23.704], [0.287, 3.512, 17.376], [7.612, 4.602, 20.074], [0.55, 4.167, 20.091], [0.175, 7.75, 16.826], [6.747, 7.553, 15.259], [0.625, 5.224, 15.48], [8.945, 1.312, 16.454], [6.548, 4.245, 12.008], [8.929, 3.074, 11.056], [9.067, 9.567, 14.957], [5.996, 7.262, 19.454], [0.127, 5.528, 13.516], [0.993, 1.259, 15.921], [10.08, 1.655, 11.441], [9.56, 0.126, 18.878], [9.203, 3.565, 15.05], [4.097, 9.566, 20.02], [1.421, 4.046, 13.016], [7.498, 3.626, 13.494], [3.011, 5.085, 13.79], [8.655, 7.546, 15.947], [2.769, 10.178, 16.147], [1.344, 9.5, 14.638], [4.863, 3.268, 11.522], [1.943, 5.747, 18.244], [9.917, 0.781, 14.651], [3.563, 5.919, 15.539]]}, "run_times": ["melt and quench of 2 cells with the learned potential PET-MAD, 64 runs (168 atoms): 2,465 to 4,937 s each on 4 vCPUs (AMD EPYC, Intel Xeon).", "r²SCAN relaxation, 128 runs (168 atoms): 427 to 2,432 s each on 16 vCPUs (AMD EPYC, Intel Xeon).", "HSE06 single point, 4 runs (168 atoms): 837 to 1,033 s each on 16 vCPUs (AMD EPYC)."]}